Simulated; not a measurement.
{"formula": "KGeH3", "space_group": "Pnma", "property": "spin–orbit splittings at the band edges", "method": {"name": "r²SCAN with spin–orbit coupling", "program": "dft", "known_error": "In our tests on 11 semiconductors with no atom heavier than tellurium, r²SCAN's split-off energies were typically 5% under the measured ones (in Carrier and Wei, arXiv:cond-mat/0403409), while its gaps are usually too narrow, and its spin splittings have had only one test against measurement (Sakano et al., arXiv:1205.3005)."}, "notes": ["The bands, and so the gap, were made self-consistent with spin–orbit coupling, with no atom moved.", "The crystal has an inversion, which with time reversal keeps every level twofold, so no band's spins are split.", "The remaining notes are on the crystal's structure and ground state.", "The gap in r²SCAN is typically 20 to 30% too narrow, by our tests."], "structure": {"cell": {"a": 8.892, "b": 5.426, "c": 6.937}, "sites": [["K", "4c", 0.1837, 0.25, 0.1562], ["Ge", "4c", 0.0551, 0.25, 0.652], ["H", "4c", 0.3789, 0.25, 0.8065], ["H", "8d", 0.0836, 0.0375, 0.8091]], "relaxed_in": "r²SCAN", "starting_structure": "a guess, made by putting other elements into another crystal's structure, and relaxing or resizing it with learned potentials"}, "values": {"r²SCAN_gap_without_the_coupling_eV": 3.34, "r²SCAN_gap_with_the_coupling_eV": 3.33, "valence_top_at": "Γ", "conduction_bottom_at": "Γ", "valence_spin_splitting_meV": 0, "valence_spin_splitting_coefficient_α_eV_Å": 0, "conduction_spin_splitting_meV": 0, "conduction_spin_splitting_coefficient_α_eV_Å": 0}, "ground_state": {"method": "r²SCAN", "program": "dft", "energy_above_hull_meV_per_atom": 0, "magnetic_order": "none"}, "notes_on_the_results": {"notes": ["Without the coupling, the conduction edge at Γ has three levels within 274 meV. With it, the second pair of levels there lies 80 meV higher than the first, and the third 276 meV higher. The closest fit to one threefold level has a split-off energy of 24 meV. That doesn't count as a value, since unrelated levels can fit so small an energy by chance.", "Without the coupling, the valence edge isn't a threefold level that lies clear of the other bands, so it gets no split-off energy."]}, "run_times": {"this_property": ["r²SCAN+SOC single point with band energies (20 atoms, 36 k-points, with a search for the band edges over many further k-points): 10 s on 16 vCPUs (Intel Xeon)."]}}